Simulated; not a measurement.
{"material": "Al(001) on GaN(11−20) (wurtzite structure)", "family": "metal films on ceramics with which they would react", "design": {"metal": "Al(001)", "substrate": "GaN(11-20)"}, "interface": "Al(001) on GaN(11−20) (wurtzite structure)", "metal_structure": "fcc", "model": "A clean film on a clean face, at 0 K. It is strained to a common cell with at least six of its atoms to a layer, and never to a smaller one or a multiple of that, even where the two lattices match, so it usually meets the face at many different sites. The work of adhesion is the work to part them, or twice the metal's surface energy if that is less. The contact angle follows from it by the Young–Dupré equation.", "method": "r²SCAN+rVV10 with PAW at 450 eV, in the DFT code. The learned potential PET-MAD searched for the face's reconstruction and the film's placing, and DFT relaxed the lowest that it found, with the ceramic's lower half held and the film's outer layers rigid. There is no dipole correction. Each material's crystal and surface energy, and an insulator's band edges, were calculated once beforehand, and aren't among this design's timed runs.", "check_against_measurements": {"summary": "This method failed its check. On 45 pairs that would react, changes in the work of adhesion were 1.3 J/m² from those of liquid drops, mostly read at second hand, where 0.45 was allowed and predicting none gives 0.94. Under half of the large changes had the right sign. The drops' works were divided by 0.78, for temperature. A real drop lies on the products of its reaction, while this film lies on the unreacted crystal. The angle was not scored, and the height and any barrier are unchecked.", "properties": {}}, "warnings": ["A barrier below about 1 eV may be no barrier at all, since r²SCAN's Fermi level stops near its own conduction edge, which lies up to 0.8 eV below HSE06's."], "caution": "Some of these results are doubtful; see the notes after them.", "work_of_adhesion_J_per_m2": 2.17, "work_to_part_J_per_m2": 2.17, "work_to_part_before_sides_relax_J_per_m2": 3.16, "work_to_part_by_PET_MAD_J_per_m2": 1.92, "given_back_as_sides_relax_J_per_m2": {"film": 0.43, "ceramic": 0.56}, "contact_angle_degrees": 36, "metal_surface_energy_J_per_m2": 1.2, "ceramic_surface_energy_mean_of_both_faces_J_per_m2": 2.18, "first_layer_above_highest_ceramic_atom_angstrom": 1.96, "first_layer_to_nearest_ceramic_atom": {"Al–Ga": {"least_angstrom": 2.49, "mean_angstrom": 2.69, "film_atoms": 14, "film_atoms_near_the_least": 11, "near_means_within_angstrom": 0.35}, "Al–N": {"least_angstrom": 1.89, "mean_angstrom": 2.53, "film_atoms": 14, "film_atoms_near_the_least": 8, "near_means_within_angstrom": 0.35}}, "in_the_top_angstrom_of_a_cell_of_the_bare_face": "2 N and 2 Ga", "area_angstrom2": 113.8, "film_principal_strains": [0.0478, -0.0249], "angle_as_laid_between_film_shortest_in_plane_bond_and_face_shortest_repeat_degrees": 0.0, "k_mesh": [5, 2, 1], "electron_barrier_with_HSE06_edges_eV": 0.9, "ceramic_HSE06_gap_on_its_mesh_eV": 3.25, "barrier_range_over_the_middle_atoms_eV": 0.16, "barrier_definition": "The bulk's HSE06 conduction edge, lined up on the electrostatic potential at the slab's middle atoms, less the slab's r²SCAN+rVV10 Fermi level. The range is the span of those atoms' line-ups. That span is between single sites of a thin, relaxed slab, and isn't the mean's error. In 173 test designs the innermost atoms alone moved the mean by at most about 0.25 eV.", "bulk_HSE06_and_r2SCAN_edges_seconds_on_16_CPUs": 12, "structure_relaxed_by_PET_MAD": {"cell_angstrom": [[-5.501, 0.0, 0.0], [0.0, -20.691, 0.0], [0.0, 0.0, 27.19]], "elements": ["Ga", "Ga", "Ga", "Ga", "Ga", "Ga", "Ga", "Ga", "N", "N", "N", "N", "N", "N", "N", "N", "Ga", "Ga", "Ga", "Ga", "N", "N", "N", "N", "Ga", "Ga", "Ga", "Ga", "N", "N", "N", "N", "Ga", "Ga", "Ga", "Ga", "Ga", "Ga", "Ga", "Ga", "N", "N", "N", "N", "N", "N", "N", "N", "Ga", "Ga", "Ga", "Ga", "Ga", "Ga", "Ga", "Ga", "N", "N", "N", "N", "N", "N", "N", "N", "Ga", "Ga", "Ga", "Ga", "Ga", "Ga", "Ga", "Ga", "N", "N", "N", "N", "N", "N", "N", "N", "Ga", "Ga", "Ga", "Ga", "N", "N", "N", "N", "Ga", "Ga", "Ga", "Ga", "N", "N", "N", "N", "Al", "Al", "Al", "Al", "Al", "Al", "Al", "Al", "Al", "Al", "Al", "Al", "Al", "Al", "Al", "Al", "Al", "Al", "Al", "Al", "Al", "Al", "Al", "Al", "Al", "Al", "Al", "Al", "Al", "Al", "Al", "Al", "Al", "Al", "Al", "Al", "Al", "Al", "Al", "Al", "Al", "Al", "Al", "Al", "Al", "Al", "Al", "Al", "Al", "Al", "Al", "Al", "Al", "Al", "Al", "Al"], "positions_angstrom": [[-3.49, -10.469, 5.707], [-3.49, -5.296, 5.707], [-3.49, -0.123, 5.707], [-3.49, -15.641, 5.707], [-2.012, -13.055, 5.707], [-2.012, -7.882, 5.707], [-2.012, -2.71, 5.707], [-2.012, -18.228, 5.707], [-3.68, -12.279, 5.5], [-3.68, -7.106, 5.5], [-3.68, -1.934, 5.5], [-3.68, -17.452, 5.5], [-1.822, -14.866, 5.5], [-1.822, -9.693, 5.5], [-1.822, -4.52, 5.5], [-1.822, -20.038, 5.5], [-4.595, -12.931, 7.051], [-4.595, -7.758, 7.051], [-4.595, -2.586, 7.051], [-4.595, -18.104, 7.051], [-4.59, -14.876, 7.08], [-4.59, -9.704, 7.08], [-4.59, -4.531, 7.08], [-4.59, -20.049, 7.08], [-0.906, -10.345, 7.051], [-0.906, -5.172, 7.051], [-0.906, -20.69, 7.051], [-0.906, -15.517, 7.051], [-0.912, -12.29, 7.08], [-0.912, -7.117, 7.08], [-0.912, -1.944, 7.08], [-0.912, -17.463, 7.08], [-3.668, -10.354, 8.689], [-3.668, -5.181, 8.689], [-3.668, -0.008, 8.689], [-3.668, -15.527, 8.689], [-1.834, -12.94, 8.689], [-1.834, -7.767, 8.689], [-1.834, -2.595, 8.689], [-1.834, -18.113, 8.689], [-3.668, -12.303, 8.689], [-3.668, -7.13, 8.689], [-3.668, -1.957, 8.689], [-3.668, -17.476, 8.689], [-1.834, -14.889, 8.689], [-1.834, -9.716, 8.689], [-1.834, -4.544, 8.689], [-1.834, -20.062, 8.689], [-0.918, -10.352, 10.268], [-0.915, -5.175, 10.278], [-0.915, -0.005, 10.272], [-0.918, -15.532, 10.261], [-4.597, -12.94, 10.25], [-4.583, -7.764, 10.271], [-4.579, -2.585, 10.28], [-4.589, -18.122, 10.258], [-0.924, -12.298, 10.284], [-0.923, -7.134, 10.302], [-0.921, -1.959, 10.298], [-0.915, -17.476, 10.279], [-4.597, -14.881, 10.258], [-4.584, -9.716, 10.285], [-4.574, -4.545, 10.303], [-4.577, -20.068, 10.292], [-3.673, -10.377, 11.863], [-3.659, -5.183, 11.9], [-3.654, -20.657, 11.901], [-3.677, -15.528, 11.818], [-1.849, -12.967, 11.848], [-1.831, -7.789, 11.895], [-1.83, -2.577, 11.904], [-1.835, -18.078, 11.867], [-3.675, -12.316, 11.859], [-3.659, -7.139, 11.893], [-3.657, -1.925, 11.891], [-3.674, -17.46, 11.84], [-1.85, -14.897, 11.843], [-1.844, -9.74, 11.889], [-1.83, -4.535, 11.9], [-1.822, -20.026, 11.881], [-4.588, -12.964, 13.408], [-4.566, -7.813, 13.446], [-4.568, -2.549, 13.462], [-4.589, -17.967, 13.473], [-4.596, -14.925, 13.421], [-4.608, -9.779, 13.441], [-4.578, -4.523, 13.476], [-4.566, -19.96, 13.462], [-0.961, -10.428, 13.455], [-0.917, -5.185, 13.463], [-0.883, 0.078, 13.447], [-0.991, -15.448, 13.509], [-0.955, -12.394, 13.469], [-0.907, -7.16, 13.48], [-0.902, -1.892, 13.465], [-0.955, -17.418, 13.495], [-7.727, -17.572, 14.911], [-6.941, -13.207, 15.159], [-6.985, -10.294, 15.937], [-6.822, -7.473, 15.304], [-6.962, -4.629, 15.905], [-6.813, -1.936, 15.31], [-6.833, -19.814, 15.885], [-9.055, -15.334, 14.952], [-9.532, -12.89, 15.907], [-9.61, -10.194, 15.216], [-9.45, -7.416, 15.903], [-9.6, -4.696, 15.298], [-9.45, -1.816, 15.867], [-9.483, -19.832, 15.265], [-8.014, -17.827, 17.645], [-8.164, -14.86, 17.652], [-8.143, -11.885, 17.814], [-8.205, -8.921, 17.776], [-8.172, -6.035, 17.783], [-8.165, -3.112, 17.763], [-8.171, -0.208, 17.785], [-5.236, -17.97, 17.378], [-5.432, -14.957, 17.38], [-5.468, -11.807, 17.73], [-5.431, -8.909, 17.627], [-5.433, -6.022, 17.646], [-5.419, -3.166, 17.631], [-5.368, -0.276, 17.697], [-6.779, -16.364, 19.695], [-6.779, -13.408, 19.695], [-6.779, -10.452, 19.695], [-6.779, -7.496, 19.695], [-6.779, -4.54, 19.695], [-6.779, -1.584, 19.695], [-6.779, -19.32, 19.695], [-9.53, -16.364, 19.695], [-9.53, -13.408, 19.695], [-9.53, -10.452, 19.695], [-9.53, -7.496, 19.695], [-9.53, -4.54, 19.695], [-9.53, -1.584, 19.695], [-9.53, -19.32, 19.695], [-8.154, -17.842, 21.69], [-8.154, -14.886, 21.69], [-8.154, -11.93, 21.69], [-8.154, -8.974, 21.69], [-8.154, -6.018, 21.69], [-8.154, -3.062, 21.69], [-8.154, -0.107, 21.69], [-5.404, -17.842, 21.69], [-5.404, -14.886, 21.69], [-5.404, -11.93, 21.69], [-5.404, -8.974, 21.69], [-5.404, -6.018, 21.69], [-5.404, -3.062, 21.69], [-5.404, -0.107, 21.69]]}, "structure_relaxed_by_DFT": {"cell_angstrom": [[-5.501, 0.0, 0.0], [0.0, -20.691, 0.0], [0.0, 0.0, 27.19]], "elements": ["Ga", "Ga", "Ga", "Ga", "Ga", "Ga", "Ga", "Ga", "N", "N", "N", "N", "N", "N", "N", "N", "Ga", "Ga", "Ga", "Ga", "N", "N", "N", "N", "Ga", "Ga", "Ga", "Ga", "N", "N", "N", "N", "Ga", "Ga", "Ga", "Ga", "Ga", "Ga", "Ga", "Ga", "N", "N", "N", "N", "N", "N", "N", "N", "Ga", "Ga", "Ga", "Ga", "Ga", "Ga", "Ga", "Ga", "N", "N", "N", "N", "N", "N", "N", "N", "Ga", "Ga", "Ga", "Ga", "Ga", "Ga", "Ga", "Ga", "N", "N", "N", "N", "N", "N", "N", "N", "Ga", "Ga", "Ga", "Ga", "N", "N", "N", "N", "Ga", "Ga", "Ga", "Ga", "N", "N", "N", "N", "Al", "Al", "Al", "Al", "Al", "Al", "Al", "Al", "Al", "Al", "Al", "Al", "Al", "Al", "Al", "Al", "Al", "Al", "Al", "Al", "Al", "Al", "Al", "Al", "Al", "Al", "Al", "Al", "Al", "Al", "Al", "Al", "Al", "Al", "Al", "Al", "Al", "Al", "Al", "Al", "Al", "Al", "Al", "Al", "Al", "Al", "Al", "Al", "Al", "Al", "Al", "Al", "Al", "Al", "Al", "Al"], "positions_angstrom": [[-3.49, -10.469, 5.707], [-3.49, -5.296, 5.707], [-3.49, -0.123, 5.707], [-3.49, -15.641, 5.707], [-2.012, -13.055, 5.707], [-2.012, -7.882, 5.707], [-2.012, -2.71, 5.707], [-2.012, -18.228, 5.707], [-3.68, -12.279, 5.5], [-3.68, -7.106, 5.5], [-3.68, -1.934, 5.5], [-3.68, -17.452, 5.5], [-1.822, -14.866, 5.5], [-1.822, -9.693, 5.5], [-1.822, -4.52, 5.5], [-1.822, -20.038, 5.5], [-4.595, -12.931, 7.051], [-4.595, -7.758, 7.051], [-4.595, -2.586, 7.051], [-4.595, -18.104, 7.051], [-4.59, -14.876, 7.08], [-4.59, -9.704, 7.08], [-4.59, -4.531, 7.08], [-4.59, -20.049, 7.08], [-0.906, -10.345, 7.051], [-0.906, -5.172, 7.051], [-0.906, -20.69, 7.051], [-0.906, -15.517, 7.051], [-0.912, -12.29, 7.08], [-0.912, -7.117, 7.08], [-0.912, -1.944, 7.08], [-0.912, -17.463, 7.08], [-3.668, -10.354, 8.689], [-3.668, -5.181, 8.689], [-3.668, -0.008, 8.689], [-3.668, -15.527, 8.689], [-1.834, -12.94, 8.689], [-1.834, -7.767, 8.689], [-1.834, -2.595, 8.689], [-1.834, -18.113, 8.689], [-3.668, -12.303, 8.689], [-3.668, -7.13, 8.689], [-3.668, -1.957, 8.689], [-3.668, -17.476, 8.689], [-1.834, -14.889, 8.689], [-1.834, -9.716, 8.689], [-1.834, -4.544, 8.689], [-1.834, -20.062, 8.689], [-0.917, -10.352, 10.27], [-0.913, -5.176, 10.281], [-0.912, -0.005, 10.278], [-0.915, -15.534, 10.259], [-4.596, -12.94, 10.252], [-4.584, -7.764, 10.274], [-4.578, -2.584, 10.285], [-4.585, -18.125, 10.261], [-0.921, -12.297, 10.271], [-0.921, -7.134, 10.291], [-0.919, -1.958, 10.289], [-0.91, -17.476, 10.267], [-4.598, -14.879, 10.246], [-4.585, -9.715, 10.273], [-4.573, -4.543, 10.294], [-4.575, -20.068, 10.287], [-3.671, -10.375, 11.857], [-3.655, -5.183, 11.898], [-3.647, -20.653, 11.908], [-3.673, -15.526, 11.807], [-1.846, -12.966, 11.842], [-1.83, -7.79, 11.893], [-1.828, -2.575, 11.906], [-1.825, -18.075, 11.865], [-3.67, -12.314, 11.841], [-3.658, -7.137, 11.875], [-3.654, -1.92, 11.877], [-3.667, -17.457, 11.825], [-1.846, -14.895, 11.822], [-1.842, -9.741, 11.874], [-1.826, -4.532, 11.885], [-1.814, -20.021, 11.875], [-4.575, -12.949, 13.406], [-4.558, -7.806, 13.444], [-4.557, -2.541, 13.461], [-4.567, -17.947, 13.479], [-4.592, -14.922, 13.4], [-4.61, -9.777, 13.417], [-4.572, -4.517, 13.461], [-4.554, -19.947, 13.464], [-0.968, -10.424, 13.456], [-0.92, -5.178, 13.463], [-0.88, 0.088, 13.457], [-0.991, -15.428, 13.502], [-0.948, -12.4, 13.454], [-0.906, -7.157, 13.463], [-0.898, -1.887, 13.454], [-0.944, -17.4, 13.481], [-7.714, -17.534, 14.898], [-6.89, -13.212, 15.159], [-7.017, -10.281, 15.885], [-6.785, -7.447, 15.301], [-6.985, -4.617, 15.855], [-6.777, -1.914, 15.311], [-6.858, -19.783, 15.849], [-9.004, -15.282, 14.91], [-9.476, -12.843, 15.845], [-9.654, -10.153, 15.211], [-9.423, -7.399, 15.849], [-9.633, -4.67, 15.298], [-9.422, -1.813, 15.821], [-9.508, -19.801, 15.284], [-8.117, -17.844, 17.613], [-8.195, -14.893, 17.58], [-8.131, -11.872, 17.776], [-8.217, -8.92, 17.718], [-8.172, -6.029, 17.728], [-8.164, -3.112, 17.71], [-8.181, -0.225, 17.725], [-5.348, -17.9, 17.423], [-5.467, -14.812, 17.36], [-5.451, -11.787, 17.644], [-5.444, -8.889, 17.555], [-5.435, -6.02, 17.577], [-5.42, -3.162, 17.568], [-5.386, -0.28, 17.62], [-6.782, -16.37, 19.637], [-6.782, -13.414, 19.637], [-6.782, -10.459, 19.637], [-6.782, -7.503, 19.637], [-6.782, -4.547, 19.637], [-6.782, -1.591, 19.637], [-6.782, -19.326, 19.637], [-9.533, -16.37, 19.637], [-9.533, -13.414, 19.637], [-9.533, -10.459, 19.637], [-9.533, -7.503, 19.637], [-9.533, -4.547, 19.637], [-9.533, -1.591, 19.637], [-9.533, -19.326, 19.637], [-8.158, -17.848, 21.632], [-8.158, -14.892, 21.632], [-8.158, -11.936, 21.632], [-8.158, -8.981, 21.632], [-8.158, -6.025, 21.632], [-8.158, -3.069, 21.632], [-8.158, -0.113, 21.632], [-5.407, -17.848, 21.632], [-5.407, -14.892, 21.632], [-5.407, -11.936, 21.632], [-5.407, -8.981, 21.632], [-5.407, -6.025, 21.632], [-5.407, -3.069, 21.632], [-5.407, -0.113, 21.632]]}, "notes_on_the_results": {"warnings": ["The first layer's atoms have moved sideways against one another by 0.6 Å in rms, so that layer has turned or rearranged under the rest of the film, and the results are for that structure. In PET-MAD this placing takes 1.92 J/m² to part, against a median of 1.92 for all 16.", "Relaxed from where they part, the two sides would give 2.27 J/m². The work to part is less, since a side lies lower when it's relaxed as it was first made.", "By PET-MAD's energies of known phases, these two would react, by 0.65 eV an atom. This is their contact before any new phase has grown."]}, "run_times": ["search of a film's placings with PET-MAD (152 atoms): 245 s on 16 vCPUs (AMD EPYC).", "r²SCAN+rVV10 relaxation of a slab, 5 runs (56 to 152 atoms): 47 to 443 s each on 16 vCPUs (AMD EPYC, Intel Xeon).", "r²SCAN+rVV10 levels of a slab (152 atoms): 91 s on 16 vCPUs (AMD EPYC)."]}